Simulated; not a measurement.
{"formula": "Ag3BiF8", "space_group": "P2", "property": "plasma frequency and Fermi velocity", "method": {"name": "r²SCAN", "program": "The DFT code and BoltzTraP2 26.3.1", "known_error": "In our tests on 28 metals, its plasma frequencies missed the measured ones by 13% in the median and were mostly too high, most of all in the magnets Fe and FeSn, at 1.7 and 2.6 times the measured."}, "notes": ["BoltzTraP2 interpolated the bands from 1969 irreducible k-points. The sums over the Fermi surface are at 300 K, without spin–orbit coupling. The plasma frequency is Drude's, unscreened. All electrons are taken to have one mean free path λ, which isn't calculated. Correlations that make electrons heavier are left out.", "These are the figures of the magnetic order that is given, and can change much with that order.", "The remaining notes are on the crystal's structure and ground state.", "Without a U, r²SCAN can turn an insulating oxide or halide with moments into a metal.", "r²SCAN can give a metal moments that are too large, or that the real one lacks, and can choose the wrong order."], "caution": "Some of these results are doubtful; see the notes after them.", "structure": {"cell": {"a": 5.564, "b": 7.062, "c": 6.303, "beta": 116}, "sites": [["Ag", "1a", 0, 0, 0], ["Ag", "1b", 0, 0.2503, 0.5], ["Ag", "1c", 0.5, 0.4784, 0], ["Bi", "1b", 0, 0.7447, 0.5], ["F", "2e", 0.1918, 0.9987, 0.3849], ["F", "2e", 0.2078, 0.2547, 0.8721], ["F", "2e", 0.2092, 0.7069, 0.9006], ["F", "2e", 0.2695, 0.5131, 0.5404]], "relaxed_in": "r²SCAN", "starting_structure": "a calculated one from the Alexandria database"}, "values": {"plasma_frequency_eV": 0.2, "rms_fermi_velocity_1e5_m_per_s": 1.08, "resistivity_times_mean_free_path_1e-16_ohm_m2": null, "lowest_plasma_frequency_eV": 0.11, "highest_plasma_frequency_eV": 0.28, "resistivity_times_mean_free_path_along_best_axis_1e-16_ohm_m2": 859, "resistivity_times_mean_free_path_along_worst_axis_1e-16_ohm_m2": null, "spin_polarisation_of_current_percent": -100}, "ground_state": {"method": "r²SCAN", "program": "dft", "energy_above_hull_meV_per_atom": 123, "magnetic_order": "ferromagnetic"}, "notes_on_the_results": {"notes": ["The plasma frequency is 0.28 eV along [10−1], 0.19 along b and 0.11 at 9° from [101], with a root mean square of 0.20.", "The resistivity times λ is 859 × 10⁻¹⁶ Ω m² at 3° from [10−1], 1500 along b and 3700 at 11° from [101], with a harmonic mean of 1400. A product of over 999 isn't given as a value, since it is only rough, and the k-mesh's noise can make it far too low.", "The mean plasma frequency is 0.00 eV for the majority spin and 0.20 eV for the minority spin, which add in squares. In these sums the two spins have 0.00 and 0.03 states per eV and atom. With one relaxation time, the current's spin polarisation is 100%, in favour of the minority spin.", "A plasma frequency under 0.2 eV may be mostly the k-mesh's noise.", "In this method it has few carriers, whose number rests on a slight overlap of the bands, so these figures are only rough.", "The remaining notes are on the crystal's structure and ground state.", "The crystal's relaxation began in space group C222 with 12 atoms in the primitive cell, and didn't keep that symmetry."]}, "run_times": {"this_property": ["r²SCAN single point with band energies, 11 runs (12 atoms, 420 k-points, spin-polarised): from 44 s (bands at 108 k-points) to 91 s (bands at 320 k-points) on 16 vCPUs (AMD EPYC), summing to 13 min.", "BoltzTraP2, band interpolation and Boltzmann transport, 4 runs (12 atoms, 5 bands): from 3 s (108 irreducible k-points) to 18 s (1,969 irreducible k-points) on 4 vCPUs (AMD EPYC), summing to 29 s.", "Together these used 3.5 vCPU-hours."]}}